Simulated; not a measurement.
{"step": "AlH(CH3)2Cl* → Al(CH3)2Cl* + H*", "face": "NiAl(100)", "about": "Part of a network of reactions for the thermal atomic layer deposition of NiAl on itself. The slab was cut from the crystal at rev-vdW-DF2's lattice (a = 2.881 Å), and is 8.6 Å thick, with its lowest 57% of atoms held and Al outermost. In rev-vdW-DF2 its surface energy is 26% above that of the lowest face that was tried, (110), at chemical potentials midway between those of the film's equilibria with its two neighbouring solids. In rev-vdW-DF2's tests of this slab with Cl, CO and an adatom, a finer k-mesh than the energies' moved an energy of adsorption by up to 0.02 eV (1.4%), a wider cell (where the site was the same) by 0.007 eV (0.4%), and more held layers by 0.03 eV (1.9%), where the percentages are of those energies' mean size.", "method": "Plane-wave PAW DFT in our DFT code. rev-vdW-DF2 made the structures and vibrations, from starts that learned potentials proposed, and r²SCAN+rVV10, optB88-vdW and RPBE are single points on those structures. optB88-vdW is close kin to rev-vdW-DF2, so their agreement shows little, and RPBE has no dispersion, so it binds large fragments too weakly. A star marks what is adsorbed. Each fragment is alone in its cell on a clean face, where a film that grows is crowded and rough. Energies are electronic, with no zero-point energy unless they say so. The slab is Al48Ni36, with its lowest 48 atoms held, in a cell of 1.00 nm² by 27.5 Å, with a dipole correction. Its k-mesh is 2×2 shifted for structures and 3×3 shifted for energies, which are extrapolated from a Gaussian smearing of 0.2 eV. Each energy had a search for lower electronic states. rev-vdW-DF2's also tested for a magnet, and the other methods have spin only where it found one. Wavenumbers are with the slab held still, so by the reduced mass the stretch of a bond to one of its atoms is too low, by up to about half where that atom is much the lighter. Reactants and products are each at their lowest found, and apart, from runs that aren't among those timed here. For a metal complex that any cycle doses, a whole silane, H2, O2, O3 and N2O, that is only among the forms in which it lands from the gas. Atoms count as bonded within 1.22 times the sum of their covalent radii plus 0.1 Å, and hollows of different stacking aren't told apart.", "search": "The learned potential PET-MAD began 18 scans and 40 guesses with the bonds half made, and refined the lowest, which it also tried at 24 other places. Another learned potential climbed from 32 copies of the lowest tops. A second search began from a low pose of AlH(CH3)2Cl* that DFT had relaxed, and DFT also tried pulling that apart. DFT tried 6 of the lowest paths, and a lower one may exist. Moves between sites and conformers are taken to be faster than the step. One calculator jumped between all these structures, which is the likely cause of any warning on its trajectory's energy.", "known_errors": ["Against 15 barriers of small molecules on Ru, Rh, Ir and NiAl, derived from measurements (three are those of functionals that match molecular beams, one of them RPBE), the mean absolute error was 0.41 eV (46% of the mean size) in rev-vdW-DF2, 0.50 (55%) in r²SCAN+rVV10, 0.35 (39%) in optB88-vdW and 0.16 (18%) in RPBE. On average rev-vdW-DF2 put the 7 from the gas 0.56 eV (77%) too low, the 5 splittings on the surface 0.29 eV (31%) too low and the 3 recombinations 0.28 eV (22%) too high. In rev-vdW-DF2, 29 differences between them of over 0.2 eV (0.87 on average) were 58% off, and 86% had the right sign. So rev-vdW-DF2 missed our pass mark (0.2 eV and 25%, with differences under 50% off and 85% right in sign). RPBE met it. Trends between faces are barely tested. No measured case had a halogen, a precursor or a large ligand, or was on Mo or a silicide.", "In all 26 whole reactions that were checked against tabulated enthalpies (of metal halides, carbonyls and RuO₄), all four methods put the way from the gaseous precursor to the film too far uphill, by a mean 1.6 to 1.9 eV a molecule (47% to 57% of the mean size). Their spread doesn't show this error, and how it's shared among the steps is unknown.", "A random 162 steps were searched again on PET-MAD alone, about three times as hard and from another seed. In rev-vdW-DF2 its top was over 0.1 eV lower (about 14% of a typical barrier) in 24, and that much higher in 11. Only 10 of the lower ones were converged saddles that lead to the products, and those were at most 0.5 eV lower.", "As a test of the program alone, VASP made r²SCAN+rVV10 single points on the same structures for 1099 steps of smaller fragments without spin. Its barriers differed from our DFT code's by a mean 0.004 eV (0.6% of their mean size), and by at most 0.03."], "outcome": "The top is a saddle that was converged on DFT's forces, with a negative curvature along its mode. DFT relaxations from its two sides gave the structures before and after it. Those could stop at 0.05 eV/Å, so either may be a shelf and no true minimum.", "top_above_the_reactants_eV": {"r²SCAN+rVV10": 0.7, "optB88-vdW": 0.76, "RPBE": 0.67}, "reaction_energy_eV": {"rev-vdW-DF2": -0.09, "r²SCAN+rVV10": -0.11, "optB88-vdW": -0.11, "RPBE": -0.15, "range": "0.06 eV, 52% of their mean size (0.02 eV without RPBE)", "signs": "agree"}, "rates": {"about": "By transition-state theory, at kT/h over the highest in free energy of the top and the two sides, with no tunnelling, diffusion or count of equivalent paths. Where two fragments meet, a constant is per site, and is to be multiplied by both coverages. The adsorbate's atoms vibrate harmonically on a rigid slab, with imaginary modes and those under 50 cm⁻¹ raised to that, which understates the entropy of what is loosely bound.", "°C": [200, 300, 400], "forward": {"rev-vdW-DF2_zero_point_change_to_the_top_eV": -0.08, "rev-vdW-DF2_prefactor_over_the_top_at_300_°C_per_s": "9.4e+12", "log10_rate_constant_per_s": {"rev-vdW-DF2": [6.1, 7.3, 8.2], "r²SCAN+rVV10": [6.3, 7.5, 8.4], "optB88-vdW": [5.7, 7.0, 7.9], "RPBE": [6.6, 7.7, 8.6], "range": [0.9, 0.7, 0.7], "range_without_RPBE": [0.6, 0.5, 0.5]}}, "backward": {"rev-vdW-DF2_zero_point_change_to_the_top_eV": -0.04, "rev-vdW-DF2_prefactor_over_the_top_at_300_°C_per_s": "4.0e+12", "log10_rate_constant_per_s": {"rev-vdW-DF2": [4.4, 5.8, 6.9], "r²SCAN+rVV10": [4.4, 5.9, 6.9], "optB88-vdW": [3.7, 5.3, 6.4], "RPBE": [4.2, 5.7, 6.7], "range": [0.7, 0.6, 0.5], "range_without_RPBE": [0.7, 0.6, 0.5]}}}, "in_rev-vdW-DF2": {"apart": {"AlH(CH3)2Cl*": "Al to 3 Al; C to 1 Al; Cl to 1 Al; H to 1 Al", "Al(CH3)2Cl*": "Al to 2 Al; C to 1 Al; Cl to 1 Al", "H*": "H to 1 Al"}, "along_the_path": {"before": {"eV_against_the_top_on_the_structures_mesh": -0.56, "parting_Al1–H11_Å": 1.72, "bonded": "Cl to 1 Al; H to 1 Al"}, "top": {"eV_against_the_top_on_the_structures_mesh": 0.0, "parting_Al1–H11_Å": 1.87, "bonded": "Al to 2 Al; C to 1 Al; Cl to 1 Al; H to 1 Al"}, "after": {"eV_against_the_top_on_the_structures_mesh": -0.7, "parting_Al1–H11_Å": 3.37, "bonded": "Al to 2 Al; C to 1 Al; Cl to 1 Al; H to 1 Al"}}, "at_the_top": {"bonds_to_the_slab_Å": {"Al1–Al(s)": [2.62, 3.01], "C6–Al(s)": [2.28], "Cl10–Al(s)": [2.35], "H11–Al(s)": [1.82]}, "own_bonds_Å": {"Al1–C2": 1.96, "Al1–C6": 2.08, "Al1–Cl10": 2.41, "Al1–H11": 1.87}, "bader_charge_e": -1.39, "bader_charges_e": {"Al1": 2.12, "C2": -0.7, "C6": -0.92, "Cl10": -0.89}, "work_function_eV": {"clean": 4.22, "with_it": 4.06}, "largest_move_of_a_slab_atom_Å": 0.14, "wavenumbers_cm-1": "422i 63 68 79 110 128 140 149 197 201 224 266 321 461 513 599 630 643 661 694 1153 1185 1222 1346 1378 1399 1404 2809 2899 2931 2983 3005 3007", "structure_Å": "Al1 0.00 0.00 2.36; C2 0.06 -0.79 4.14; H3 -0.62 -1.65 4.21; H4 1.07 -1.15 4.39; H5 -0.24 -0.07 4.92; C6 1.34 1.60 2.36; H7 2.13 1.10 2.95; H8 0.66 2.15 3.05; H9 1.87 2.45 1.88; Cl10 -2.23 0.90 2.37; H11 0.78 -1.38 1.37; Al(s) -0.21 -0.92 -0.09; Al(s) 1.30 1.49 0.08; Al(s) -2.61 0.77 0.06"}}, "run_times": ["a search for a fragment's poses with the learned potential PET-MAD (95 atoms): 903 s on 16 vCPUs (Intel Xeon).", "a search for a step's saddles with the learned potential PET-MAD, 2 runs (95 atoms): 931 to 2,949 s each on 16 vCPUs (AMD EPYC, Intel Xeon).", "rev-vdW-DF2 search for a saddle and its ends in our DFT code, with the learned potential PET-MAD choosing the steps, 4 runs (95 atoms): 1,008 to 3,199 s each on 16 vCPUs (AMD EPYC, Intel Xeon).", "rev-vdW-DF2 relaxation of a slab in our DFT code (84 atoms): 53 s on 16 vCPUs (Intel Xeon).", "rev-vdW-DF2 single point on a slab in our DFT code, with a search for lower electronic states, 3 runs (84 to 95 atoms): 37 to 256 s each on 16 vCPUs (AMD EPYC, Intel Xeon).", "r²SCAN+rVV10 single point on a slab in our DFT code, with a search for lower electronic states, 2 runs (84 to 95 atoms): 130 to 232 s each on 16 vCPUs (AMD EPYC, Intel Xeon).", "optB88-vdW single point on a slab in our DFT code, with a search for lower electronic states, 2 runs (84 to 95 atoms): 63 to 73 s each on 16 vCPUs (Intel Xeon).", "RPBE single point on a slab in our DFT code, with a search for lower electronic states, 2 runs (84 to 95 atoms): 36 to 44 s each on 16 vCPUs (AMD EPYC, Intel Xeon).", "searches for saddles and their ends with a learned potential, and not DFT (95 atoms): 28 s on one shared H100.", "rev-vdW-DF2 force constants of an adsorbate by finite differences in our DFT code, 2 runs (95 atoms): 513 to 913 s each on 16 vCPUs (Intel Xeon)."]}